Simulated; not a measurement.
{"subject": "A step of wet etching: the Ge–Si bond of GeH₃–SiH₃, attacked in water by H₂O₂ with HCl, as an oxidant, with 3 further water molecules", "context": "The cluster is a free molecule that stands for one site of SiGe, with no lattice to hold it. The etchant is met in the SC-2 clean. Clusters and etchants are crossed systematically, so this needn't be a workable etch, and one step's rate isn't a film's etch rate.", "cluster_smiles": "[GeH3:1][SiH3:2]", "etchant_smiles": "[OH:3][OH:4].Cl", "numbered_atoms": "1 is the centre, 2 leaves it, and 3 or an atom like it attacks, and parts from 4. Protons on N, O, S and halogens are free to move, so the names are of the starting forms.", "total_charge": 0, "method": {"search": "A learned potential (OrbMol-v2), with a correction for the solvent that we fitted to DFT, searched at random for the complexes, intermediates and saddles, with protons passing directly or by way of the other molecules. It kept only paths on which the named etchant breaks the named bond, though a water may bind the centre too, and which leave the cluster's other bonds whole. So an attack by another of the molecules, on another bond or on a capping group may be faster. Most of that search ran on a quicker network that we taught to copy the potential, which then refined the lowest. A further search sought only a 1,2-shift, in which the oxidant's O binds one end of the bond, and the other end moves on to it as the oxidant splits. All structures are closed shells, so no path by way of radicals, or of the solid's own electrons and holes, was searched.", "structures_and_vibrations": "B3LYP-D4 in PySCF, in a C-PCM continuum of water with SMD's radii (but at least 2 Å for metals), then converged the lowest candidates, followed each saddle downhill to both its ends by relaxations in short steps, and gave the vibrations, by differences of its forces. Its basis is def2-SVP on H to F, and def2-TZVP on heavier atoms without the main groups' f functions, with diffuse functions on N, chalcogens and halogens. Every structure, vibration and energy here is from DFT or beyond. ", "energies": "Final energies are single points by PySCF, in the def2-TZVPD basis with density fitting, in SMD's continuum of water at 25 °C, with SMD18's radii for Br and I and at least 2 Å for each metal. Elements past Kr have def2's scalar-relativistic core potentials, and there is no other relativity, no spin–orbit coupling and no counterpoise correction. The second continuum is C-PCM, with 1.2 times the van der Waals radii (1.32 Å for H, and at least 2.4 Å for metals) and no surface tensions. The values in a vacuum are on the same structures. There most ions with two or more negative charges don't bind their last electrons, which only the basis holds in. CCSD(T) is a composite estimate of its basis limit in a vacuum, with ωB97M-V's solvation energy added: Hartree–Fock in quadruple zeta, MP2's correlation extrapolated from triple and quadruple zeta (both by PySCF), and Psi4's DLPNO-CCSD(T) less its local MP2 in triple zeta, with its normal cut-offs, but for a tight one on pairs and looser ones on triples. The bases are jun-cc-pV(n+d)Z for H, B to F and Al to Cl, cc-pwCVnZ for the d block, and aug-cc-pwCVnZ less its highest diffuse shell for the heavier p block, with core potentials from Cu on. The d block's outer cores and the heavier p block's d shells are correlated, and other cores are frozen. On 14 small reactions of ours, the local approximation was 0.014 eV (0.6% of their mean size) from canonical CCSD(T) on average, and at most 0.04 eV (3%), and bound every complex a little too weakly.", "charges_and_bond_orders": "Charges, Wiberg's bond orders (both in intrinsic atomic orbitals) and frontier levels are ωB97M-V's in SMD. Atoms are numbered by their lines in that point's own structure, and angles are in degrees.", "free_energies": "A free energy adds to each method's energy the zero-point and thermal terms of a rigid rotor and harmonic oscillator, with Grimme's free-rotor entropy for soft modes, at 1 mol/L. Each state is the lowest arrangement that was found for it, with no symmetry number or entropy of conformers, so values are for one bond. Changes of conformer and of hydrogen bonds, the moves of protons away from an intermediate's centre or within the reactants' and products' complexes, and a metal's uptake of water are all taken to be fast.", "barriers_and_rates": "The barrier is the largest rise in free energy along the path, from the separate reactants, their complex, or any intermediate that is reached before that rise's top. B3LYP-D4, with estimated thermal terms, judges which minima off the path are so reached. But where such a minimum seemed deep enough to raise the barrier, and its way in lay within about 30 kJ/mol of that top, ωB97M-V at 25 °C settles it for all methods. Every method's barrier is along the path that is lowest by ωB97M-V, which needn't be its own lowest. Rates are Eyring's, with no tunnelling or recrossing. The continuum is that of pure water at 25 °C at every temperature, which is a rough stand-in for a hot or concentrated bath, and its own entropy is counted in the energy. Bringing molecules together costs a gas's entropy here, so a barrier from the separate reactants probably grows too fast with temperature, by roughly 15 kJ/mol in 100 K, and these rates give no reliable activation energy."}, "known_errors": "These calculations missed their check against measurements, in every method. On 31 measured rates of molecules in water, ωB97M-V's barriers are 13 kJ/mol (17%) off on average, which is over a hundredfold in rate. It orders 49 of 53 clearly different pairs of molecules' rates rightly, but its differences are about as far off as the measured ones are large. Against 19 etch rates of Si, Ge and their compounds, each taken as one site's barrier, it's 27 kJ/mol (30%) off, and orders only 16 of 21 clear pairs rightly, so it doesn't predict selectivities. Its 22 activation energies are 30 kJ/mol (51%) too low on average. No molecule tested an oxidation, fluoride's attack on Si, or any bond of Si or Ge but Si–O, and nothing tested HfO₂, ZrO₂, a low-k film or any III–V compound but AlN. For bonds of Ge, ωB97M-V rightly makes SiGe slower than Si in TMAH, but with a barrier 40 kJ/mol (46%) too high. That of Ge in H₂O₂ is 57 (83%) too high, which wrongly makes it slower than Si there, though it really etches far faster. In our oxidations by peroxides, ωB97M-V is on average 14 kJ/mol (about 12% of the barrier) above CCSD(T) at 100 highest saddles whose O–O is over 1.7 Å, by up to 49, but on average level with it at 292 shorter ones. So a barrier with a long O–O is probably too high, and its choice between two mechanisms with unlike O–O lengths is unreliable. The products' complex is the lowest oxidised form that was found, which may lie further steps beyond the last saddle. In our own tests, three new searches in place of the one, with an earlier and less thorough way of following them up, moved 102 barriers by 4 kJ/mol (6%) on average, 13 of them by over 10, and by at most 26. Converging and vibrating the structures again in a triple-zeta basis on every atom moved 21 smaller cases' barriers by 1.2 kJ/mol (1.4%) on average, and by at most 4. The forces leave out the grid's response. Adding it, on a finer grid, moved 34 structures' free energies by 0.3 kJ/mol on average (0.4% of a typical barrier), and by at most 3.", "separate_reactants": {"about": "The zero of every level is the cluster alone at 1 mol/L, and the etchant together with its waters at 1 mol/L, each in the continuum. That leaves out the coming together of Cl⁻, H₃O⁺ and H₂O₂ from a dilute bath, whose free energy is +42 kJ/mol by ωB97M-V at 1 mol/L, from three waters round each.", "cluster": {"centre": "Ge2", "centre's_charge": 0.23, "centre's_neighbours": [{"atoms": "Ge2–Si1", "group": "SiH₃, which leaves", "length_ang": 2.39, "bond_order": 1.01, "charge": 0.43}, {"atoms": "Ge2–H6", "group": "H", "length_ang": 1.542, "bond_order": 0.97, "charge": -0.09, "angle_from_the_leaving_atom": 111}, {"atoms": "Ge2–H7", "group": "H", "length_ang": 1.542, "bond_order": 0.97, "charge": -0.09, "angle_from_the_leaving_atom": 111}, {"atoms": "Ge2–H8", "group": "H", "length_ang": 1.542, "bond_order": 0.97, "charge": -0.09, "angle_from_the_leaving_atom": 111}], "highest_filled_eV": -10.049, "lowest_empty_eV": 1.314}, "etchant_with_its_waters": {"molecules": "H₂O₂ + Cl⁻ + H₃O⁺ + 2 H₂O", "highest_filled_eV": -9.955}}, "mechanism": "oxidation in one step", "lowest_path_found": [{"point": "the reactants' complex", "molecules": "GeSiH₆ + H₂O₂ + Cl⁻ + H₃O⁺ + 2 H₂O", "free_energy_at_25_C_kJ_per_mol": {"ωB97M-V": 31.5, "PBE0-D3(BJ)": 30.9, "r²SCAN-D4": 31.9, "LC-ωPBE-D3(BJ)": 31.5, "ωB97M-V in C-PCM": 40.1}, "energy_without_thermal_terms_by_ωB97M-V_kJ_per_mol": -18.8, "centre": "Ge1", "centre's_charge": 0.22, "centre's_neighbours": [{"atoms": "Ge1–Si2", "group": "SiH₃, which leaves", "length_ang": 2.39, "bond_order": 1.01, "charge": 0.43}, {"atoms": "Ge1–H9", "group": "H", "length_ang": 1.544, "bond_order": 0.97, "charge": -0.08, "angle_from_the_leaving_atom": 110}, {"atoms": "Ge1–H10", "group": "H", "length_ang": 1.543, "bond_order": 0.96, "charge": -0.1, "angle_from_the_leaving_atom": 112}, {"atoms": "Ge1–H11", "group": "H", "length_ang": 1.541, "bond_order": 0.97, "charge": -0.08, "angle_from_the_leaving_atom": 111}]}, {"point": "saddle 1", "what": "Between the two ends of its descents, Ge1–O3 forms, Si2–O3 forms, Ge1–Si2 breaks, O3–O4 breaks, H18 moves from O8 to O6 and H22 moves from O3 to O8.", "unstable_mode_per_cm": "369i", "that_mode_mostly_changes": ["O3–O4", "Ge1–O3", "Si2–O3"], "free_energy_at_25_C_kJ_per_mol": {"ωB97M-V": 136.9, "PBE0-D3(BJ)": 130.2, "LC-ωPBE-D3(BJ)": 152.9, "ωB97M-V in C-PCM": 143.3}, "energy_without_thermal_terms_by_ωB97M-V_kJ_per_mol": 88.9, "centre": "Ge1", "centre's_charge": 0.17, "centre's_neighbours": [{"atoms": "Ge1–Si2", "group": "SiH₃(O), which leaves", "length_ang": 2.458, "bond_order": 0.83, "charge": 0.61}, {"atoms": "Ge1–O3", "group": "O(O)(Si)", "length_ang": 2.746, "bond_order": 0.11, "charge": -0.52, "hydrogen_bonds_accepted": 1, "angle_from_the_leaving_atom": 43}, {"atoms": "Ge1–H9", "group": "H", "length_ang": 1.551, "bond_order": 0.96, "charge": -0.1, "angle_from_the_leaving_atom": 105}, {"atoms": "Ge1–H10", "group": "H", "length_ang": 1.551, "bond_order": 0.96, "charge": -0.1, "angle_from_the_leaving_atom": 107}, {"atoms": "Ge1–H11", "group": "H", "length_ang": 1.545, "bond_order": 0.96, "charge": -0.1, "angle_from_the_leaving_atom": 124}], "other_changing_bonds": [{"atoms": "Si2–O3", "length_ang": 1.909, "bond_order": 0.36}, {"atoms": "O3–O4", "length_ang": 1.564, "bond_order": 0.83}, {"atoms": "O3–H22", "length_ang": 1.74, "bond_order": 0.1}, {"atoms": "O6–H18", "length_ang": 1.076, "bond_order": 0.57}, {"atoms": "O8–H18", "length_ang": 1.406, "bond_order": 0.26}]}, {"point": "the products' complex", "molecules": "GeSiH₆O + Cl⁻ + H₃O⁺ + 3 H₂O", "free_energy_at_25_C_kJ_per_mol": {"ωB97M-V": -409.9, "PBE0-D3(BJ)": -392.5, "r²SCAN-D4": -399.7, "LC-ωPBE-D3(BJ)": -406.0, "ωB97M-V in C-PCM": -405.8}, "energy_without_thermal_terms_by_ωB97M-V_kJ_per_mol": -461.3, "centre": "Ge1", "centre's_charge": 0.82, "centre's_neighbours": [{"atoms": "Ge1–Si2", "group": "SiH₃(O), which leaves", "length_ang": 3.181, "bond_order": 0, "charge": 1.01}, {"atoms": "Ge1–O3", "group": "O(Si)", "length_ang": 1.845, "bond_order": 0.67, "charge": -0.95, "hydrogen_bonds_accepted": 1}, {"atoms": "Ge1–H9", "group": "H", "length_ang": 1.535, "bond_order": 0.94, "charge": -0.1}, {"atoms": "Ge1–H10", "group": "H", "length_ang": 1.529, "bond_order": 0.96, "charge": -0.08}, {"atoms": "Ge1–H11", "group": "H", "length_ang": 1.534, "bond_order": 0.94, "charge": -0.09}], "imaginary_modes_counted_as_real_per_cm": ["17i"]}], "barrier": {"at_25_C_kJ_per_mol": {"ωB97M-V": 136.9, "PBE0-D3(BJ)": 130.2, "LC-ωPBE-D3(BJ)": 152.9, "ωB97M-V in C-PCM": 143.3}, "range_over_the_methods_kJ_per_mol": 45.0, "that_range_as_percent_of_ωB97M-V's_barrier": 33, "by_ωB97M-V_it_runs": "from the separate reactants to saddle 1", "its_parts_by_ωB97M-V_kJ_per_mol": {"energy_in_a_vacuum": 146.3, "the_continuum": -57.4, "zero_point_energy": -0.9, "thermal_enthalpy": -0.4, "minus_T_times_entropy": 49.2}, "the_same_rise_by_the_structures'_B3LYP-D4_kJ_per_mol": 132.3}, "rates": [{"celsius": 25, "barrier_by_ωB97M-V_kJ_per_mol": 136.9, "log10_of_the_rate_per_second_with_1_mol_per_L_of_etchant_with_its_parts_together": {"ωB97M-V": -11.2, "PBE0-D3(BJ)": -10.0, "r²SCAN-D4": -6.1, "LC-ωPBE-D3(BJ)": -14.0, "ωB97M-V in C-PCM": -12.3}}, {"celsius": 80, "barrier_by_ωB97M-V_kJ_per_mol": 146.4, "log10_of_the_rate_per_second_with_1_mol_per_L_of_etchant_with_its_parts_together": {"ωB97M-V": -8.8, "PBE0-D3(BJ)": -7.8, "r²SCAN-D4": -4.5, "LC-ωPBE-D3(BJ)": -11.2, "ωB97M-V in C-PCM": -9.7}}], "rival_saddles": [{"between_the_same_states_as": "saddle 1", "point": "saddle 2", "what": "Between the two ends of its descents, Ge1–O4 forms, Si2–O4 forms, Ge1–Si2 breaks, O3–O4 breaks and H21 moves from O4 to O7.", "unstable_mode_per_cm": "622i", "that_mode_mostly_changes": ["O3–O4", "Si2–O4", "Ge1–O4"], "free_energy_at_25_C_kJ_per_mol": {"ωB97M-V": 142.2, "PBE0-D3(BJ)": 124.5, "r²SCAN-D4": 89.3, "LC-ωPBE-D3(BJ)": 164.3, "ωB97M-V in C-PCM": 141.5}, "energy_without_thermal_terms_by_ωB97M-V_kJ_per_mol": 98.0, "centre": "Ge1", "centre's_charge": 0.27, "centre's_neighbours": [{"atoms": "Ge1–Si2", "group": "SiH₃(O), which leaves", "length_ang": 2.499, "bond_order": 0.77, "charge": 0.56}, {"atoms": "Ge1–O4", "group": "OH(O)(Si)", "length_ang": 2.681, "bond_order": 0.16, "charge": -0.39, "hydrogen_bonds_accepted": 0, "angle_from_the_leaving_atom": 48}, {"atoms": "Ge1–H9", "group": "H", "length_ang": 1.543, "bond_order": 0.96, "charge": -0.07, "angle_from_the_leaving_atom": 99}, {"atoms": "Ge1–H10", "group": "H", "length_ang": 1.534, "bond_order": 0.96, "charge": -0.08, "angle_from_the_leaving_atom": 126}, {"atoms": "Ge1–H11", "group": "H", "length_ang": 1.543, "bond_order": 0.95, "charge": -0.09, "angle_from_the_leaving_atom": 102}], "other_changing_bonds": [{"atoms": "Si2–O4", "length_ang": 2.094, "bond_order": 0.28}, {"atoms": "O3–O4", "length_ang": 1.669, "bond_order": 0.73}, {"atoms": "O4–H21", "length_ang": 1.049, "bond_order": 0.63}, {"atoms": "O7–H21", "length_ang": 1.512, "bond_order": 0.21}]}], "net_reaction": {"about": "That bond's reaction with the neutral reagent, between separate molecules in the continuum with no explicit water, each at 1 mol/L but for water, which is pure. The path's own products may differ from these, as by taking up water. Against eight measured equilibria, ωB97M-V's net reactions are 28 kJ/mol (109%) too favourable for the four in which HF replaces a borate's OH, and 6 (47%) off on average for the rest.", "smiles": "OO + [SiH3][GeH3] >> O + [SiH3][O][GeH3]", "free_energy_at_25_C_kJ_per_mol": {"ωB97M-V": -427.3, "PBE0-D3(BJ)": -405.8, "r²SCAN-D4": -416.5, "LC-ωPBE-D3(BJ)": -420.4, "CCSD(T)": -434.1, "ωB97M-V in C-PCM": -424.4}, "energy_without_thermal_terms_by_ωB97M-V_kJ_per_mol": -441.3}, "other_saddles_or_held_points": {"about": "These are the structures' own B3LYP-D4 energies, with no thermal terms, above the reactants' complex. None is on the paths above.", "list": [{"between": ["the products' complex", "an intermediate with the bond whole"], "is_a_saddle": true, "energy_kJ_per_mol": 120.6, "changing_bonds_ang": ["Ge–Si 2.44", "Ge–O 2.75", "Si–O 1.90", "O–O 1.53", "O–H 1.07", "O–H 1.41"]}]}, "starts_in_the_search": 15105, "doubts": ["Some of these results are doubtful; see the notes after them."], "series": ["Ge–SiH₃, with H or SiH₃ on the centre, in which what changes is the number of SiH₃ groups on the centre", "Ge–SiH₃, with H or OH on the centre, in which what changes is the number of OH groups on the centre", "Ge–SiH₃, with H or F on the centre, in which what changes is the number of F groups on the centre", "MH₃–M′H₃, in which what changes is the elements M and M′", "GeH₃–SiH₃ with each etchant"], "structures_ang": {"the separate cluster": ["Si -0.064 -1.006 -0.659", "Ge 0.063 0.990 0.649", "H -1.444 -1.201 -1.174", "H 0.865 -0.924 -1.816", "H 0.305 -2.189 0.162", "H -0.323 2.220 -0.197", "H 1.495 1.201 1.182", "H -0.896 0.911 1.854"], "the reactants' complex": ["Ge 1.588 1.517 -1.704", "Si -0.426 1.776 -2.963", "O -0.378 -1.784 -0.777", "O -1.442 -0.823 -0.828", "Cl -1.307 1.281 1.445", "O 1.523 0.093 2.025", "O 0.368 -2.163 1.734", "O -1.713 -1.405 3.006", "H 2.813 1.632 -2.636", "H 1.666 0.138 -1.014", "H 1.712 2.597 -0.611", "H -0.263 2.915 -3.906", "H -1.586 2.062 -2.084", "H -0.703 0.552 -3.758", "H 0.359 -1.338 -1.240", "H 2.109 0.285 1.274", "H -1.270 -0.206 -0.062", "H 0.706 0.622 1.847", "H 0.941 -1.311 1.873", "H -0.492 -1.975 2.276", "H 0.086 -2.110 0.769", "H -2.538 -1.846 2.746", "H -1.752 -0.509 2.589"], "saddle 1": ["Ge 2.896 1.157 -0.352", "Si 1.021 1.501 -1.903", "O 0.390 0.111 -0.758", "O -1.003 -0.488 -1.140", "Cl -3.234 0.973 0.122", "O -2.008 -0.956 2.057", "O -1.148 -2.700 0.218", "O 0.161 0.232 1.959", "H 4.142 1.025 -1.265", "H 3.080 2.475 0.444", "H 2.977 0.003 0.673", "H 0.858 0.637 -3.108", "H 1.856 2.612 -2.568", "H -0.173 2.342 -1.593", "H -1.724 0.092 -0.690", "H -1.013 -1.388 -0.658", "H -1.807 -1.747 1.479", "H -1.069 -0.433 2.105", "H -2.580 -0.348 1.487", "H -0.303 -3.126 0.442", "H -1.703 -3.396 -0.171", "H 0.292 0.266 0.973", "H 0.089 1.156 2.248"], "the products' complex": ["Ge 2.365 -0.075 1.211", "Si 1.668 -1.013 -1.748", "O 1.328 -0.785 -0.140", "O -1.482 0.621 2.272", "Cl -1.323 1.717 -2.201", "O -0.478 2.531 0.669", "O -2.564 -0.921 -1.280", "O -1.067 -1.351 0.732", "H 2.542 1.410 0.868", "H 1.526 -0.323 2.464", "H 3.684 -0.858 1.177", "H 2.788 -1.979 -1.889", "H 2.062 0.266 -2.386", "H 0.450 -1.562 -2.382", "H -1.133 1.374 1.716", "H -2.424 0.809 2.406", "H -2.187 -0.075 -1.650", "H -0.712 2.272 -0.259", "H 0.492 2.504 0.698", "H -2.439 -1.585 -1.977", "H -1.690 -1.225 -0.086", "H -0.128 -1.178 0.395", "H -1.277 -0.574 1.390"], "saddle 2": ["Ge 1.113 -1.977 2.189", "Si -0.516 -2.569 0.387", "O 0.455 -0.008 -1.606", "O 0.487 -0.808 -0.142", "Cl -0.864 3.650 -0.430", "O -1.859 1.010 -1.761", "O -0.378 1.111 1.316", "O 1.755 2.117 -1.160", "H 2.015 -3.227 2.117", "H 1.987 -0.716 2.222", "H 0.230 -2.031 3.452", "H -1.801 -1.854 0.218", "H 0.032 -3.151 -0.858", "H -0.907 -3.776 1.207", "H -0.523 0.354 -1.682", "H 1.050 0.833 -1.432", "H -1.222 0.867 1.728", "H -2.145 1.133 -2.681", "H -1.675 1.920 -1.417", "H -0.566 1.935 0.801", "H 0.130 -0.022 0.455", "H 2.191 2.464 -1.955", "H 1.011 2.742 -0.971"]}, "notes_on_the_results": {"doubts": ["By PBE0-D3(BJ) and r²SCAN-D4, saddle 2 is lower than saddle 1, so their own lowest path would cross that one."]}, "run_times": ["search by a learned potential (OrbMol-v2) plus a model of solvation, 4 runs (15 to 23 atoms): 177 to 1,165 s each on 16 vCPUs (AMD EPYC, Intel Xeon).", "convergence of saddles, with the descents to their ends, by B3LYP-D4 in C-PCM water, in PySCF, 4 runs (23 atoms): 775 to 1,056 s each on 8 vCPUs (AMD EPYC).", "relaxation of the lowest candidates by B3LYP-D4 in C-PCM water, in PySCF, 4 runs (23 atoms): 129 to 532 s each on 8 vCPUs (AMD EPYC, Intel Xeon).", "search by a learned potential (OrbMol-v2) plus a model of solvation, 2 runs (23 atoms): 265 to 308 s each on 32 vCPUs (AMD EPYC, Intel Xeon).", "vibrations by B3LYP-D4 in C-PCM water, in PySCF, 5 runs (23 atoms): 531 to 609 s each on 16 vCPUs (AMD EPYC, Intel Xeon).", "def2-TZVPD single points in PySCF, in four functionals in SMD water, and in ωB97M-V also in C-PCM and a vacuum, 13 runs (3 to 23 atoms): 18 to 847 s each on 4 vCPUs (AMD EPYC, Intel Xeon).", "search by a learned potential (OrbMol-v2) plus a model of solvation, 4 runs (3 to 9 atoms): 10 to 168 s each on 4 vCPUs (AMD EPYC).", "relaxation of the lowest candidates by B3LYP-D4 in C-PCM water, in PySCF, 6 runs (3 to 15 atoms): 14 to 277 s each on 4 vCPUs (AMD EPYC, Intel Xeon).", "vibrations by B3LYP-D4 in C-PCM water, in PySCF, 6 runs (3 to 15 atoms): 7 to 371 s each on 4 vCPUs (AMD EPYC, Intel Xeon)."]}